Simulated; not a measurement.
{"formula": "Cd4OS3", "space_group": "Pmn2_1", "property": "point defect", "of": {"defect": "S on O's site"}, "method": {"name": "HSE06 supercell at one k-point, with the atoms held where r²SCAN left them after a search in PBEsol, and corrected for its size", "program": "VASP 6.6.1, with our DFT code for the band gap and the permittivities, and pydefect 0.10.1 for the correction"}, "notes": ["Charges from +2 to −2 were calculated, in a supercell of 48 atoms whose images lie 9.5 Å apart. There, at one mean-value k-point, away from Γ, VASP relaxed 17 defect structures with PBEsol, and then, with r²SCAN, the best at each charge that the defect held. A relaxation stops, often at its first step in the second functional, once it is predicted to gain under 4 meV more in the first or 8 meV in the second, and that gain is counted. One that runs out of steps may have up to 50 meV left. The size correction (after Kumagai and Oba) uses a static permittivity of 9.5 to 10.3 by axis.", "VASP then ran HSE06 on one of the defect's structures and on the perfect cell, with the atoms held. Those are the states that were stable in r²SCAN or might become so, and the hybrid hasn't tested any other charge. The valence-band top is the perfect cell's highest level, moved by r²SCAN's step from its k-point to the true top, and the gap of 1.8 eV is HSE06's by our DFT code.", "An electron that might trap itself beside it wasn't sought. Only the nearest neighbours are listed, so longer bonds may be left out.", "The remaining notes are on the crystal's structure and ground state.", "The gap of an oxide of Zn, Cd, In or tetravalent Sn in r²SCAN is often half the real one."], "values": {"host_band_gap_eV": 1.77, "stable_charges": [0], "transition_levels": []}, "structure": {"cell": {"a": 8.03, "b": 6.96, "c": 6.507}, "sites": [["Cd", "2a", 0, 0.1262, 0], ["Cd", "2a", 0, 0.8214, 0.4485], ["Cd", "4b", 0.2285, 0.6793, 0.0023], ["O", "2a", 0, 0.8263, 0.1096], ["S", "2a", 0, 0.1543, 0.6091], ["S", "4b", 0.2465, 0.3294, 0.1117]], "relaxed_in": "r²SCAN", "starting_structure": "a calculated one from the Alexandria database"}, "ground_state": {"method": "r²SCAN", "program": "our DFT code", "energy_above_hull_meV_per_atom": 37, "magnetic_order": "none"}, "notes_on_the_results": {"notes": ["The defect is neutral at every Fermi level, with no level found in the gap. No positive state was found to be stable in the gap. No negative state was found to be stable in the gap.", "Counting from the valence-band top, the study from r²SCAN's energies, in the same gap, has no level in the gap.", "At a charge of 0, it has 4 Cd at 2.49 Å, where O had 4 Cd at 2.21 Å."], "on_the_method": {"known_error": "This sort of defect wasn't checked systematically, but donors' levels deeper than 0.1 eV were 0.3 eV from measured ones on average, and anion vacancies' 0.5 eV."}}, "run_times": {"this_property": ["Our DFT code, r²SCAN single point (16 atoms, 36 k-points): 18 s on 4 vCPUs (AMD EPYC).", "Our DFT code, HSE06 single point (16 atoms, 54 k-points): 3.5 min on 16 vCPUs (AMD EPYC).", "Our DFT code, r²SCAN single point with band energies (16 atoms, 54 k-points, bands at 4 k-points): 21 s on 4 vCPUs (AMD EPYC).", "Our DFT code, r²SCAN DFPT Γ-point phonons, permittivity and Born charges with their ground state (16 atoms, 72 k-points, 336-point k-mesh for the density and further k-points of its own for the field's response): 6.7 min on 16 vCPUs (AMD EPYC).", "pydefect, finite-size charge corrections, 16 runs: 2 to 3 s each on 4 vCPUs (AMD EPYC), summing to 41 s.", "Its runs, timed or not, include those on the perfect crystal, and the semilocal search for the defect's structures."]}}